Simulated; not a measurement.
{"formula": "SrCa8Sb6", "space_group": "R-3", "property": "band gap", "method": {"name": "HSE06, without phonons or spin–orbit coupling, but for the values that name the coupling", "program": "dft", "known_error": "In our tests on 150 semiconductors to which it gave 1 to 4 eV, HSE06 missed the measured gap by 0.3 eV on average, and was up to about 1 eV too narrow in ionic ones."}, "notes": ["HSE06's band edges were sought on its k-mesh, at points where the ground state's bands lie at or near their edges, and where its own levels pointed to a narrower gap. So a place that symmetry doesn't fix is usually taken from those bands, and is only rough.", "The change that spin–orbit coupling makes to the gap is from HSE06 made self-consistent with it.", "In our tests on 16 gaps under 4 eV, HSE06 with the coupling was 0.2 eV narrower than measured on average, and it can be 1 eV narrower in an ionic crystal.", "Coordinates of k are in the reciprocal axes of the conventional cell."], "values": {"band_gap_eV": 1.53, "gap_type": "indirect", "valence_top_at": "Γ", "conduction_bottom_at": "zone-boundary point k = (0, 0.5, 1)", "least_direct_gap_eV": 2.01, "least_direct_gap_at": "near k = (0, 0, 0.2)", "band_gap_with_spin_orbit_eV": 1.47, "least_direct_gap_with_spin_orbit_eV": 1.95}, "structure": {"cell": {"a": 8.846, "c": 22.796}, "sites": [["Sr", "3a", 0, 0, 0], ["Ca", "6c", 0, 0, 0.3331], ["Ca", "18f", 0.0011, 0.3322, 0.1151], ["Sb", "18f", 0.0009, 0.3378, 0.924]], "relaxed_in": "r²SCAN+rVV10", "starting_structure": "a calculated one from the Alexandria database"}, "ground_state": {"method": "r²SCAN+rVV10", "program": "dft", "energy_above_hull_meV_per_atom": 25, "band_gap_eV": 1.3, "band_gap_with_spin_orbit_eV": 1.25, "magnetic_order": "none"}, "run_times": {"this_property": ["HSE06 single point with band energies, 2 runs (15 atoms): 13 s (2×2×2 k-mesh, bands at 1 k-point) and 37 s (3×3×3 k-mesh, bands at 4 k-points) on 16 vCPUs (AMD EPYC).", "HSE06+SOC single point with band energies (15 atoms, 2×2×2 k-mesh, bands at 1 k-point): 63 s on 32 vCPUs (AMD EPYC).", "Together these used 47 vCPU-minutes."]}}